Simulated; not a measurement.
{"formula": "CuO", "space_group": "P4_2/mmc", "property": "surface energy and band edges", "of": {"face": "(2 0 1)", "terminations": ["Cu, with O at 0.35 Å beneath it as cut", "O, with Cu at 0.35 Å beneath it as cut"]}, "method": {"name": "r²SCAN on a slab, with HSE06 for the band edges that are marked so", "program": "dft", "known_error": "Magnets with a gap are untested, and on ten faces of other crystals ionisation energies were on average 0.8 eV too low in r²SCAN and 0.4 eV off in HSE06, and up to 1.7 and 1.1 too low."}, "notes": ["The band edges given are the crystal's own.", "The surface stress is rough: in our test on one face of a metal, it went from 0.8 to 1.9 N/m with the mesh and the thickness.", "The moments are sizes, for each element's outermost atoms, however deep those lie. Each is within a sphere whose radius is about 0.4 of its atom's shortest bond, so a change in that bond at the face changes the value by that alone.", "The cut breaks 12.9 Cu–O (1.94 Å) bonds per nm², besides 12.9 Cu–Cu (2.89 Å) contacts, for the two new faces together.", "The slab's two sides differ, so its energy and stress are their means, and any pair of numbers is in the order of the terminations.", "The slab's atoms weren't shaken in DFT, so any distortion that orders the orbitals at the face may have been missed. In our tests with a U on six faces whose ions have a choice of orbitals, shaking lowered two surface energies, by 12 and 23%.", "The slab is bare and stoichiometric. A learned potential (PET-OMat) chose its cut and starting positions, from which r²SCAN relaxed it, with its middle held. A reconstruction may have been missed.", "The remaining notes are on the crystal's structure and ground state.", "r²SCAN binds monovalent Cu in oxides too weakly against divalent Cu and the metal, by about 0.1 eV for each Cu atom in our test against measurement. So it makes Cu₂O unstable against CuO and Cu, though the real one is stable.", "r²SCAN can choose the wrong magnetic order, or give one to a crystal that really has none."], "caution": "Some of these results are doubtful; see the notes after them.", "structure": {"cell": {"a": 2.894, "c": 5.141}, "sites": [["Cu", "2c", 0, 0.5, 0], ["O", "2e", 0, 0, 0.25]], "relaxed_in": "r²SCAN", "starting_structure": "a calculated one from the Alexandria database", "slab": {"atoms": 96, "thickness_A": 16.7, "surface_cell": {"a": 5.79, "b": 11.07, "gamma": 105.2}}}, "values": {"mean_surface_energy_J_per_m2": 1.07, "ionisation_energy_eV": [5.54, 5.92], "electron_affinity_eV": [5.14, 5.52], "ionisation_energy_hse06_eV": [6.71, 7.18], "electron_affinity_hse06_eV": [4.0, 4.47], "work_function_eV": [5.42, 5.79], "mean_tensile_surface_stress_averaged_over_directions_N_per_m": 2.0, "outer_atoms_move_out_from_slab_middle_A": [{"Cu": -0.5}, {"O": -0.09}], "moment_within_spheres_of_topmost_atoms_μB": [{"Cu": 0.14}, {"Cu": 0.1}], "their_moment_within_spheres_in_the_crystal_μB": [{"Cu": 0.58}, {"Cu": 0.58}]}, "measured": ["Measured on CuO (monoclinic, C2/c): ionisation energy 5.42 eV.", "Measured on CuO (C2/c): ionisation energy 5.34 eV (photoemission threshold).", "Measured on CuO (C2/c): ionisation energy 5.3 eV.", "Measured on CuO (C2/c): work function 5.34 eV (photoemission).", "Measured on CuO (tenorite, C2/c): work function 5.3 eV.", "Measured on CuO (C2/c): work function 5.34 eV (photoelectric threshold of semiconductor, surface possibly not fully clean)."], "ground_state": {"method": "r²SCAN", "program": "dft", "energy_above_hull_meV_per_atom": 9, "magnetic_order": "antiferromagnetic"}, "notes_on_the_results": {"notes": ["Those differ slightly, which adds to the error of any difference between the runs, and can by itself fail a check.", "Relaxing moves O atoms by up to 1.6 Å, so the values are of a face that has rearranged, and may no longer end as it was cut.", "The slab was started in the crystal's magnetic order, and no other was tried, but the spins of some Cu atoms near a face turned over.", "The slab has no gap. That may be because its faces have states of their own or charge passes between them, but also because its d or f electrons have filled other orbitals than in the crystal, so all its values are doubtful.", "HSE06 was run on a mesh that is coarse for a slab with no gap, so its band edges are less sure.", "The remaining notes are on the crystal's structure and ground state.", "The crystal's relaxation began in space group Cccm with 4 atoms in the primitive cell, and ended within 0.03 Å of the higher symmetry of space group P4_2/mmc.", "The crystal lies 9 meV per atom above another structure of this formula, one from the Materials Project in space group C2/c. That structure was calculated in its measured magnetic order, which our search of orders doesn't reach.", "Without a U, the gap in r²SCAN of a compound with moments on an open d shell can be several times too narrow."]}, "run_times": {"this_property": ["The learned potential PET-OMat, first guess at the structure, which DFT may not use (8 atoms): 9 s on 4 vCPUs (AMD EPYC).", "The learned potential PET-OMat, screening and relaxations of candidate slabs, 3 runs (at most 96 atoms): from 35 s (1 face) to 4.2 min (12 faces) on 16 vCPUs (AMD EPYC), summing to 6.2 min.", "r²SCAN relaxation in a fixed cell, 6 runs (spin-polarised, cell with vacuum): from 35 s (40 atoms, 16 k-points, 5 steps) to 12 min (96 atoms, 28 k-points, 5 steps) on 16 vCPUs (AMD EPYC), summing to 24 min.", "r²SCAN single point, 13 runs (spin-polarised): from 15 s (8 atoms, 375 k-points) to 20 min (96 atoms, 50 k-points, cell with vacuum) on 16 vCPUs, summing to 52 min.", "r²SCAN single point, 2 runs (8 atoms, spin-polarised): 20 s (441 k-points) and 24 s (350 k-points) on 4 vCPUs (AMD EPYC).", "r²SCAN single point with band energies, 2 runs (spin-polarised, cell with vacuum): 3.8 min (56 atoms, 25 k-points, bands at 38 k-points) and 4.2 min (88 atoms, 21 k-points, bands at 21 k-points) on 16 vCPUs (AMD EPYC).", "r²SCAN single point with band energies, 2 runs (8 atoms, bands at 1 k-point, spin-polarised): 7 s (75 k-points) and 11 s (243 k-points) on 4 vCPUs (AMD EPYC).", "HSE06 single point with band energies (8 atoms, 75 k-points, bands at 6 k-points, spin-polarised): 22 s on 16 vCPUs (AMD EPYC).", "HSE06 single point, 2 runs (spin-polarised, cell with vacuum): 2.9 min (40 atoms, 9 k-points) and 8.0 min (56 atoms, 8 k-points) on 16 vCPUs (AMD EPYC).", "HSE06 single point (64 atoms, 8 k-points, spin-polarised, cell with vacuum): 8.8 min on 32 vCPUs (AMD EPYC).", "r²SCAN relaxation in a fixed cell, with its SCF unconverged (64 atoms, 8 k-points, spin-polarised, cell with vacuum, 4 steps): 43 min on 16 vCPUs (AMD EPYC).", "r²SCAN relaxation in a fixed cell (64 atoms, 8 k-points, spin-polarised, cell with vacuum, 10 steps): 2.3 h on 32 vCPUs (AMD EPYC).", "Together these used 117 vCPU-hours.", "These runs were for 3 cuts of its faces together."]}}